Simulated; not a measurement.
{"formula": "Zn3BeSe4", "space_group": "P-43m", "property": "point defect", "of": {"defect": "Be vacancy"}, "method": {"name": "HSE06 supercell at one k-point, with the atoms held where r²SCAN left them after a search in PBEsol, and corrected for its size", "program": "VASP 6.6.1, with our DFT code for the band gap and the permittivities, and pydefect 0.10.1 for the correction", "known_error": "This sort of defect wasn't checked systematically, but donors' levels deeper than 0.1 eV were 0.3 eV from measured ones on average, and anion vacancies' 0.5 eV; it binds localised holes less deeply than our study in r²SCAN, by up to 2 eV in the widest gaps."}, "notes": ["At a charge of 0 or above, the vacancy's holes can bond the anions around it in many ways. So further starting structures brought those anions together, or moved one towards the empty site. The most promising new structures, if any, were also relaxed in r²SCAN, and count where it finds them clearly lower. A still lower one isn't ruled out.", "The remaining notes are on the crystal's structure and ground state.", "The gap in r²SCAN is typically 20 to 30% too narrow, by our tests."], "caution": "Some of these results are doubtful; see the notes after them.", "structure": {"cell": {"a": 5.54}, "sites": [["Zn", "3c", 0, 0.5, 0.5], ["Be", "1a", 0, 0, 0], ["Se", "4e", 0.2367, 0.2367, 0.2367]], "relaxed_in": "r²SCAN", "starting_structure": "a calculated one, made by putting other elements into a structure from the Materials Project or the Crystallography Open Database and relaxing it with the learned potential PET-OMat"}, "values": {"host_band_gap_eV": 2.99, "stable_charges": [2, 0, -1, -2], "further_charges_may_be_stable": true, "transition_levels": [{"charges": "+2/0", "above_valence_band_eV": 0.42, "below_conduction_band_eV": 2.56}, {"charges": "0/-1", "above_valence_band_eV": 0.47, "below_conduction_band_eV": 2.52}, {"charges": "-1/-2", "above_valence_band_eV": 0.75, "below_conduction_band_eV": 2.24}]}, "ground_state": {"method": "r²SCAN", "program": "our DFT code", "energy_above_hull_meV_per_atom": 17, "magnetic_order": "none"}, "notes_on_the_results": {"notes": ["Charges from +4 to −2 were calculated, in a supercell of 48 atoms whose images lie 9.6 Å apart. There, at one mean-value k-point, away from Γ, VASP relaxed 23 defect structures with PBEsol, and then, with r²SCAN, the best at each charge that the defect held. A relaxation stops, often at its first step in the second functional, once it is predicted to gain under 4 meV more in the first or 8 meV in the second, and that gain is counted. One that runs out of steps may have up to 50 meV left. The size correction (after Kumagai and Oba) uses a static permittivity of 9.0.", "VASP then ran HSE06 on five of the defect's structures and on the perfect cell, with the atoms held. Those are the states that were stable in r²SCAN or might become so. The valence-band top is the perfect cell's highest level, moved by r²SCAN's step from its k-point to the true top, and the gap of 3.0 eV is HSE06's by our DFT code.", "A hybrid can put a charge's structures and spins in another order than r²SCAN does, and tends to favour bonds between anions. So any other one that r²SCAN had relaxed was to be repeated too, if by r²SCAN's differences of energy it would come within 0.2 eV of being stable in HSE06, within 0.5 eV at a charge that HSE06 hadn't yet run, or within 0.8 eV where it has more such bonds than r²SCAN's choice. That added three runs, at a charge of +2 and 0. By those, the charge of 0 comes out stable too. One further state at a charge of +1 was left out, since r²SCAN holds its carriers only loosely. It may be stable all the same.", "As the Fermi level rises through the gap, the defect's charge goes from +2 to 0, then −1, then −2. (+2/0) lies 0.42 eV above the valence-band top and 2.56 eV below the conduction-band bottom. It takes more than one electron at once, and there the charge +1 lies at most 0.42 eV higher (which is what a free hole adds to the charge of 0), so the size of any negative U isn't known. (0/−1) lies 0.47 eV above the valence-band top and 2.52 eV below the conduction-band bottom. (−1/−2) lies 0.75 eV above the valence-band top and 2.24 eV below the conduction-band bottom.", "Counting from the valence-band top, the study from r²SCAN's energies, in the same gap, has (+2/−1) unsettled at 0.20 eV; (−1/−2) at 1.03 eV. That study's energy at a charge of −1 isn't plain r²SCAN's, whose self-interaction tends to spread a carrier. The trapped hole's energy is taken from its orbital, as calculated in the same structure without that carrier. Not all of that study's levels are settled.", "At a charge of −2, its 4 nearest Se (at first 2.27 Å away) move about 0.05 Å outwards. At a charge of −1, with one unpaired electron and 61% of the atoms' spin on one Se, its 4 nearest Se (at first 2.27 Å away) move by up to 0.3 Å outwards. At a charge of 0, its 4 nearest Se (at first 2.27 Å away) move by up to 0.1 Å outwards and 0.5 Å inwards, and two Se have formed a bond of 2.45 Å. At a charge of +2, one Se atom nearby moves 2.8 Å, into the empty site, and then has 3 Se at 2.54 to 2.57 Å.", "With self-interaction taken out, the study in r²SCAN traps a hole 1.03 eV from the valence-band top, at a charge of −1. Methods can differ by half an eV or more on such a carrier, even on one structure.", "At a charge of +2 it has in effect become Se on Be's site beside a vacancy of Se. No barrier to that change was calculated, so a plain vacancy may persist, with other levels. Only the nearest neighbours are listed, so longer bonds may be left out.", "HSE06 often makes so wide a gap too narrow, by a few tenths of an eV or, in the widest, by over 2 eV, so levels may lie further from one edge or both than is given, and one just inside the true gap may be missed."]}, "run_times": {"this_property": ["Our DFT code, r²SCAN single point (8 atoms, 54 k-points): 6 s on 4 vCPUs (AMD EPYC).", "Our DFT code, HSE06 single point (8 atoms, 54 k-points): 13 s on 16 vCPUs (AMD EPYC).", "Our DFT code, r²SCAN single point with band energies (8 atoms, 108 k-points, bands at 4 k-points): 8 s on 4 vCPUs (AMD EPYC).", "Our DFT code, r²SCAN DFPT Γ-point phonons, permittivity and Born charges with their ground state (8 atoms, 5×5×5 k-mesh, further k-points of its own for the field's response): 22 s on 16 vCPUs (AMD EPYC).", "pydefect, finite-size charge corrections, 37 runs: 2 to 5 s each on 4 vCPUs (AMD EPYC), summing to 2.1 min.", "Its runs, timed or not, include those on the perfect crystal, and the semilocal search for the defect's structures."]}}